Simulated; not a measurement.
{"formula": "Bi2Se3", "space_group": "R-3m", "property": "point defect", "of": {"defect": "O on Se's site", "site": ["Se", "6c", 0, 0, 0.2145]}, "method": {"name": "r²SCAN+rVV10 supercell at one k-point, searched from several starting structures in PBEsol, relaxed in VASP, given its energies by single points in our DFT code, corrected for its size, and set against HSE06's band edges, with VASP's changes of energy in a larger supercell of 95 atoms", "program": "VASP 6.6.1 for the supercells' structures, with our DFT code for their energies, our DFT code for the band edges and the permittivity, and pydefect 0.10.1 for the correction", "known_error": "This sort of defect wasn't checked systematically, but donors' levels deeper than 0.1 eV were 0.4 eV from measured ones on average, and anion vacancies' 0.6 eV; formation energies were 0.5 eV off for Schottky and Frenkel pairs, nearly all in halides, and a like calculation of neutral oxygen vacancies was 0.8 eV off; those tests had no larger supercell. All those tests but the oxygen vacancies' had VASP's energies for the supercells, and not our DFT code's. The cells weren't relaxed again in our DFT code, which would usually change the energies only slightly."}, "notes": ["O₂ is taken as no richer than at 1000 K and 1 bar, and all else is at 0 K.", "An electron that might trap itself beside it wasn't sought. Only the nearest neighbours are listed, so longer bonds may be left out. An element's sites are numbered in the order in which the structure lists them.", "The remaining notes are on the crystal's structure and ground state.", "Without spin–orbit coupling, the gap in r²SCAN+rVV10 of a compound of Pb, Bi or Po can be far wider than the real one, as it is in PbTe and Bi₂Te₃.", "With spin–orbit coupling a gap in r²SCAN+rVV10 is usually too narrow, so it needn't be nearer the real one than the gap without."], "caution": "Some of these results are doubtful; see the notes after them.", "values": {"host_band_gap_eV": 0.82, "stable_charges": [0], "transition_levels": [], "formation_energy_with_fermi_level_at_valence_band_top_eV": {"+4": 1.82, "+2": 2.0, "0": 1.02}, "formation_energy_with_fermi_level_in_mid_gap_eV": 1.02, "growth_for_these_energies": {"favours_the_defect": "most", "chemical_potentials_from_elements_at_0_K_eV": {"O": -1.69, "Se": 0.0}, "in_equilibrium_with": ["solid Bi₂O₂Se from the Materials Project"]}}, "structure": {"cell": {"a": 4.144, "c": 29.345}, "sites": [["Bi", "6c", 0, 0, 0.3992], ["Se", "3a", 0, 0, 0], ["Se", "6c", 0, 0, 0.2145]], "relaxed_in": "r²SCAN+rVV10", "starting_structure": "a measured one from the Crystallography Open Database"}, "ground_state": {"method": "r²SCAN+rVV10", "program": "our DFT code", "energy_above_hull_meV_per_atom": 0, "magnetic_order": "none"}, "notes_on_the_results": {"notes": ["Charges from +4 to −2 were calculated, in a supercell of 50 atoms whose images lie 11.0 Å apart. There, at one mean-value k-point, away from Γ, VASP relaxed 52 defect structures with PBEsol, and then, with r²SCAN+rVV10, the best at each charge that the defect held. A relaxation stops, often at its first step in the second functional, once it is predicted to gain under 4 meV more in the first or 8 meV in the second, and that gain is counted. One that runs out of steps may have up to 50 meV left. The size correction (after Kumagai and Oba) uses a static permittivity of 14 to 81 by axis. Each of two sites of Se had its own search through the charges. The numbers here are for the site Se2, on which the defect costs least in r²SCAN+rVV10, to within 0.1 eV, in mid-gap.", "Aligned by the mean electrostatic potential, HSE06's valence-band top lies 0.16 eV below r²SCAN+rVV10's, and its conduction-band bottom 0.06 eV above r²SCAN+rVV10's, whose gap is 0.60 eV with the supercell's settings. Spin–orbit coupling is left out, and may narrow that gap by up to about 1 eV. Unless it is said below, a deep level stays put while those edges move, so its depth changes by that edge's shift.", "The formation energies and levels are from single points in our DFT code with r²SCAN+rVV10, at the same k-point, on the structures that VASP relaxed: the perfect cell's and the defect's at charges of +4, +3, +2, +1 and 0. The elements' energies are our DFT code's too, as the chemical potentials are. The structures, the spins, the orbitals that decide which states count and the changes in the larger supercell are VASP's. So are r²SCAN's own gap and band edges above. Any other structure's energy is VASP's, plus the two codes' difference at the nearest of those charges.", "With r²SCAN+rVV10, VASP also relaxed the states that are stable or nearly so in a larger supercell, of 95 atoms whose images lie 14.3 Å apart, and corrected them likewise. That changed their energies by +0.03 eV at 0. The results include those changes, while the structures and any other state's energy are the first cell's. Counting from the valence-band top, the first cell alone gave no level in the gap.", "The defect is neutral at every Fermi level, with no level in the gap. No positive state was found to be stable in the gap (though the crossing (+4/0) lies only 0.20 eV inside the valence band).", "At a charge of 0, it has 3 Bi at 2.30 Å, where Se had 3 Bi at 2.85 Å, and lies 1.0 Å off the site.", "The levels on the other site are only for information, and are from r²SCAN+rVV10's energies in the first supercell, counted from HSE06's valence-band top. On Se1 it costs 0.28 eV more in mid-gap, and has no level in the gap.", "With the Fermi level at the valence-band top, the formation energy is 2.12 eV at a charge of +3. By these runs that charge is never stable, and in a larger cell the defect may not keep it."]}, "run_times": {"this_property": ["Our DFT code, r²SCAN single point, 2 runs (5 atoms): 5 s (100 k-points) and 8 s (338 k-points) on 4 vCPUs (AMD EPYC).", "Our DFT code, r²SCAN single point with band energies, 3 runs (5 atoms): from 4 s (121 k-points, bands at 4 k-points) to 13 s (200 k-points, bands at 104 k-points) on 4 vCPUs (AMD EPYC), summing to 25 s.", "Our DFT code, HSE06 single point with band energies (5 atoms, 121 k-points, bands at 4 k-points): 66 s on 16 vCPUs (AMD EPYC).", "Our DFT code, r²SCAN DFPT Γ-point phonons, permittivity and Born charges with their ground state (5 atoms, 338 k-points, further k-points of its own for the field's response): 59 s on 16 vCPUs (AMD EPYC).", "pydefect, finite-size charge corrections, 54 runs: 2 to 5 s each on 4 vCPUs (Intel Xeon), summing to 2.1 min.", "Our DFT code, r²SCAN+rVV10 single point, 6 runs (50 atoms, 1 k-point): from 1.9 min (charged cell) to 3.8 min (spin-polarised, charged cell) on 4 vCPUs (Intel Xeon), summing to 15 min.", "Our DFT code, r²SCAN+rVV10 single point with band energies (5 atoms, 121 k-points, bands at 4 k-points): 16 s on 4 vCPUs (Intel Xeon).", "Its runs, timed or not, include those on the perfect crystal, and any on an element, but not those behind its hull of competing phases."]}}